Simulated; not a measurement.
{"what": "The passage of one Sb atom through monolayer 1H-TaS₂ with one S vacancy in the upper face.", "series": ["Metals through monolayer 1H-TaS₂ with one S vacancy in the upper face (the metal changes)", "Sb through openings in monolayer 1H-TaS₂ (the opening changes)", "Sb through sheets with one chalcogen vacancy in the upper face (the sheet changes)"], "method": "Plane-wave PAW DFT in our DFT code, with a smooth cutoff about 330 eV, Gaussian smearing of 0.1 eV, a dipole correction and a search for lower electronic states at each minimum and top. Structures, and every value that names no other method, are from rev-vdW-DF2 on a shifted 2×2 k-mesh, at its own lattice constant. The values of r²SCAN+rVV10, RPBE are single points at those structures, and not their own minima or saddles. RPBE has no dispersion. In our tests r²SCAN+rVV10 made cells of this sheet magnetic with no guest, which is probably false and makes that method's values noisy. Each value under energies includes the change that rev-vdW-DF2 gave on a shifted 4×4 k-mesh. The periodic cell is neutral, with one guest, and the sheet free-standing, with no substrate, metal film or field. Energies are static, with no zero-point or thermal terms, and with collinear spin and no spin–orbit coupling.", "search": "The learned potential PET-MAD-S 1.6 proposed the structures: it dropped the atom on up to ten spots of each face (or of one, where they're alike) and put it at 16 random places in the sheet, all within 2.5 Å of the defect's middle, and relaxed 14 ways through, of which 2 had their minima relaxed in DFT. The minima and tops given here were then relaxed in rev-vdW-DF2, with every atom free and the cell fixed, the tops by a climbing elastic band. The atom was also dropped into the widest channel in rev-vdW-DF2 itself. The path is the lowest over all those hops, which may be joined through copies by symmetry. Hops that looked far lower than the highest weren't climbed. No path was tried on which the atom stays behind in place of one of the sheet's, so a lower route may exist.", "lab_check": "The barriers are unchecked, as we found no measured one for a metal's passage through a known opening. Against related measurements, mostly on supported sheets or bulk crystals, r²SCAN+rVV10 missed two of our marks. Taking a top under the free atom's energy plus 0.3 eV as passable, it gave 4 of 5 reported outcomes (3 of them inferred with DFT's help), but not the only one that was blocked, Au at bilayer silica. For K on graphene it gave a binding 46% (0.46 eV) stronger, and a height just over 7% lower, than those on graphite, against marks of 25% and 7%. It met our marks on 6 bond lengths in graphene's holes (1.2% off on average; 4 are EXAFS fits of N-doped carbon powders) and on adatoms' sites and magnetism (5 of 6 right, but not Co's site).", "known_errors": "The search can miss a lower path or minimum. A second one, with other random starts and twice the effort, moved 5 of 58 random cases' barriers by over 0.1 eV: one down by 0.4 eV (53%), and four up by 8 to 14%. Another learned potential led DFT to a barrier over 0.1 eV lower in 2 of 27 (by 4 to 5%), and to such a deeper minimum in 1 of 28 (by 7% of its binding). Cells about twice as large moved 10 barriers by 0.05 eV on average (1.5% of their mean, but 45% of the smallest), and their binding energies by up to 7%, though the cases that depend most on the k-mesh weren't among them. In 4 cases VASP, on the same structures, differed by up to 0.02 eV in the barrier (at most 8%) and up to 0.13 eV in the binding energy (29% of that one).", "definitions": "A minimum counts if the guest has pulled none of the sheet's atoms from its place and lies within 3.3 Å of the defect's axis, or else only where no other was found. A landing is the lowest such one that an atom dropped from that side relaxed into, which can lie within the sheet, or at which the proposed paths stopped at over 2.1 Å from the middle on that side, if the way from there has the same top. A barrier is the path's top over that landing, so it leaves out the energy to get away again afterwards. The binding energy is the free atom's and the empty sheet's, less that of the deepest minimum that counts, which needn't lie on the path. A height is over the sheet's middle plane, as that lies about the atom. The solid metal is rhombohedral Sb.", "empty_sheet": {"cell": "Ta16S31", "unstrained_lattice_constant_A": 3.325, "faces_are_alike": false, "widest_straight_channel_radius_to_the_nuclei_A": 1.9, "cell_moment_muB": {"rev-vdW-DF2": 0.0, "r²SCAN+rVV10": 0.07, "RPBE": 0.0}, "work_function_of_the_upper_face_eV": 5.92, "about": "This is the lowest form that was found from starts near the plain cut. One whose atoms have hopped to other sites could be lower.", "largest_move_as_the_opening_relaxed_A": 0.66}, "free_atom_moment_muB": {"rev-vdW-DF2": 3.0, "r²SCAN+rVV10": 3.0, "RPBE": 3.0}, "energies": {"barrier_from_above_eV": {"rev-vdW-DF2": 3.98, "r²SCAN+rVV10": 3.87, "RPBE": 4.13}, "barrier_from_below_eV": {"rev-vdW-DF2": 2.88, "r²SCAN+rVV10": 2.82, "RPBE": 3.06}, "binding_energy_eV": {"rev-vdW-DF2": 2.88, "r²SCAN+rVV10": 2.48, "RPBE": 2.02}, "top_over_the_free_atom_eV": {"rev-vdW-DF2": 1.1, "r²SCAN+rVV10": 1.38, "RPBE": 2.11}, "deepest_minimum_over_the_solid_metal_eV": {"rev-vdW-DF2": 0.04}, "top_over_the_solid_metal_eV": {"rev-vdW-DF2": 4.03}, "deepest_minimum_over_an_adatom_on_the_perfect_sheet_eV": {"rev-vdW-DF2": -0.42, "r²SCAN+rVV10": -0.67, "RPBE": -0.45}, "top_over_an_adatom_on_the_perfect_sheet_eV": {"rev-vdW-DF2": 3.56, "r²SCAN+rVV10": 3.19, "RPBE": 3.68}}, "rates": {"about": "log₁₀ of the passages a second of an atom at the upper landing, by Arrhenius's law with an assumed, and not calculated, attempt frequency of 10¹³ per second. It leaves out getting away on the far side, and the atom's leaving by easier ways.", "at_100_C": {"rev-vdW-DF2": -40.8, "r²SCAN+rVV10": -39.3, "RPBE": -42.8, "spread_in_decades": 3.5}, "at_400_C": {"rev-vdW-DF2": -16.8, "r²SCAN+rVV10": -16.0, "RPBE": -17.9, "spread_in_decades": 1.9}}, "landing_from_above": {"nearest_neighbours_A": {"Ta": [2.94, 2.94, 2.97]}, "guest_hirshfeld_moment_muB": 0.0, "guest_bader_charge_e": 0.07, "largest_move_of_a_sheet_atom_A": 0.75, "cell_moment_muB": {"rev-vdW-DF2": 0.0, "r²SCAN+rVV10": 0.98, "RPBE": 0.0}, "work_function_of_the_upper_face_eV": 5.89}, "landing_from_below": {"nearest_neighbours_A": {"S": [2.53, 2.53], "Ta": [2.93]}, "guest_hirshfeld_moment_muB": 0.0, "guest_bader_charge_e": 0.64, "largest_move_of_a_sheet_atom_A": 0.21, "cell_moment_muB": {"rev-vdW-DF2": 0.0, "r²SCAN+rVV10": 0.08, "RPBE": 0.0}, "work_function_of_the_upper_face_eV": 5.89}, "structures": {"about": "Cartesian positions in Å, from rev-vdW-DF2, of the guest and of 24 of the sheet's atoms about its way.", "cell": [[13.302, 0.0, 0.0], [-6.651, 11.52, 0.0], [0.0, 0.0, 17.0]], "empty": ["Ta -1.92 1.11 -0.05", "S 0.00 0.00 -0.91", "Ta -3.37 3.79 0.00", "S -1.64 2.89 1.57", "S -1.68 2.93 -1.62", "Ta 1.60 -4.81 0.00", "Ta 0.00 -2.22 -0.06", "S 1.67 -2.86 1.57", "S 1.70 -2.92 -1.63", "Ta 1.93 1.11 -0.06", "S 3.31 -0.02 1.57", "S 3.38 -0.01 -1.63", "Ta 0.00 3.83 -0.02", "S 1.64 2.88 1.57", "S 1.68 2.93 -1.63", "Ta 3.33 -1.92 -0.02", "Ta 3.36 3.80 0.00", "Ta -4.97 1.02 0.00", "S -3.32 -0.02 1.57", "S -3.37 -0.01 -1.62", "Ta -1.61 -4.81 0.00", "Ta -3.32 -1.92 -0.02", "S -1.67 -2.86 1.57", "S -1.70 -2.92 -1.63"], "landing_from_above": ["Sb 0.00 0.00 2.17", "Ta -1.62 0.93 -0.10", "S 0.00 -0.02 -1.66", "Ta -3.31 3.81 0.02", "S -1.63 2.84 1.55", "S -1.68 2.88 -1.60", "Ta 1.64 -4.73 0.02", "Ta 0.00 -1.90 -0.11", "S 1.64 -2.83 1.56", "S 1.66 -2.90 -1.61", "Ta 1.62 0.93 -0.10", "S 3.27 -0.01 1.56", "S 3.34 0.01 -1.60", "Ta 0.00 3.78 -0.02", "S 1.63 2.84 1.55", "S 1.68 2.88 -1.60", "Ta 3.28 -1.89 -0.02", "Ta 3.31 3.81 0.02", "Ta -4.94 0.94 0.02", "S -3.27 -0.01 1.56", "S -3.34 0.01 -1.60", "Ta -1.64 -4.73 0.02", "Ta -3.28 -1.89 -0.02", "S -1.64 -2.83 1.56", "S -1.66 -2.90 -1.61"], "landing_from_below": ["Sb -1.81 1.05 -3.16", "Ta -1.89 1.09 -0.23", "S 0.11 -0.07 -0.76", "Ta -3.37 3.83 -0.04", "S -1.64 2.82 1.45", "S -1.72 3.12 -1.70", "Ta 1.59 -4.83 0.02", "Ta -0.02 -2.25 0.04", "S 1.69 -2.90 1.63", "S 1.69 -2.90 -1.57", "Ta 1.94 1.14 0.04", "S 3.35 -0.02 1.63", "S 3.36 -0.01 -1.57", "Ta 0.01 3.85 -0.05", "S 1.63 2.92 1.61", "S 1.71 2.90 -1.61", "Ta 3.31 -1.91 0.02", "Ta 3.37 3.83 0.02", "Ta -5.00 1.00 -0.04", "S -3.26 0.01 1.45", "S -3.56 -0.07 -1.70", "Ta -1.63 -4.83 0.02", "Ta -3.32 -1.94 -0.05", "S -1.72 -2.87 1.61", "S -1.66 -2.93 -1.61"]}, "run_times": ["relaxation with rev-vdW-DF2 in our DFT code (3 atoms): 9 s on 8 vCPUs (AMD EPYC).", "starting structures, relaxed by the learned potential PET-MAD-S 1.6 (47 atoms): 53 s on 4 vCPUs (AMD EPYC).", "rev-vdW-DF2 relaxations in our DFT code, with searches for lower electronic states, 23 runs (47 to 48 atoms): 70 to 239 s each on 16 vCPUs (AMD EPYC).", "a search for resting places and paths, by the learned potential PET-MAD-S 1.6 (48 atoms): 645 s on 8 vCPUs (Intel Xeon).", "rev-vdW-DF2 climbing elastic band in our DFT code, with a search for lower electronic states at its top, 3 runs (48 atoms): 292 to 449 s each on 16 vCPUs (AMD EPYC).", "single points in our DFT code, with searches for lower electronic states, by rev-vdW-DF2, r²SCAN+rVV10, RPBE, 5 runs (1 to 48 atoms): 43 to 1,099 s each on 16 vCPUs (AMD EPYC).", "single points in our DFT code, with searches for lower electronic states, by rev-vdW-DF2 (47 atoms): 92 s on 16 vCPUs (AMD EPYC).", "rev-vdW-DF2 relaxation of the solid metal in our DFT code (2 atoms): 15 s on 8 vCPUs (AMD EPYC)."]}